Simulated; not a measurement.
{"series": "Permittivity and gap: perovskite LaAlO₃, as a (hkl) film at 0% biaxial strain", "what_changes": "the film's plane", "about": "These values are gathered from the members' own records, and the series may have further members that aren't given here. A pair of members is compared in the methods that have both. The methods disagree on it if two put it in opposite orders, each by more than any stated margin, and it's otherwise too close to tell if one is within that margin. Signs are counted likewise. A percentage is null where the mean size is within the margin. Agreement between methods doesn't show that they're right.", "quantities": [{"quantity": "1000 over the static permittivity normal to the film", "methods_and_checks": ["DFT in VASP at 0 K, in small ordered cells, from structures that the learned potential PET-MAD proposed. Each functional has its own relaxations. A ferroelectric cell's permittivity is that of one frozen domain. So a dopant or strain that makes it more polar can lower it here, and yet raise it at room temperature, by bringing the Curie point nearer. No such permittivity has a check against measurements. Of the checks against measurements that bear on such cells, r²SCAN+rVV10 passed 2 and missed 1, as the members' records say."], "members": [{"member": "(001)", "note": "Its own record lists a doubt.", "r²SCAN+rVV10": 38.0, "PBEsol": 37.0, "LDA": 39.2}, {"member": "(110)", "note": "Its own record lists a doubt.", "r²SCAN+rVV10": 37.0, "PBEsol": 35.1, "LDA": 37.7}, {"member": "(111)", "note": "Its own record lists a doubt.", "r²SCAN+rVV10": 39.2, "PBEsol": 39.4, "LDA": 41.0}], "agreement": {"margin": 0.5, "all methods": {"on_each_member's_sign": {"agree": 3, "disagree": 0}, "on_each_pair's_order": {"agree": 3, "disagree": 0}}, "PBEsol against r²SCAN+rVV10": {"on_each_member's_sign": {"agree": 3, "disagree": 0}, "on_each_pair's_order": {"agree": 3, "disagree": 0}, "mean_difference": -0.9, "mean_absolute_difference_as_percent_of_the_mean_size": 2.7, "mean_absolute_difference_in_changes_between_members_as_percent_of_their_mean_size": 95.5}, "LDA against r²SCAN+rVV10": {"on_each_member's_sign": {"agree": 3, "disagree": 0}, "on_each_pair's_order": {"agree": 3, "disagree": 0}, "mean_difference": 1.23, "mean_absolute_difference_as_percent_of_the_mean_size": 3.2, "mean_absolute_difference_in_changes_between_members_as_percent_of_their_mean_size": 50.0}}}, {"quantity": "1000 over the mean static permittivity", "methods_and_checks": ["DFT in VASP at 0 K, in small ordered cells, from structures that the learned potential PET-MAD proposed. Each functional has its own relaxations. A ferroelectric cell's permittivity is that of one frozen domain. So a dopant or strain that makes it more polar can lower it here, and yet raise it at room temperature, by bringing the Curie point nearer. No such permittivity has a check against measurements. Of the checks against measurements that bear on such cells, r²SCAN+rVV10 passed 2 and missed 1, as the members' records say."], "members": [{"member": "(001)", "note": "Its own record lists a doubt.", "r²SCAN+rVV10": 38.0, "PBEsol": 37.2, "LDA": 39.2}, {"member": "(110)", "note": "Its own record lists a doubt.", "r²SCAN+rVV10": 38.2, "PBEsol": 37.2, "LDA": 39.3}, {"member": "(111)", "note": "Its own record lists a doubt.", "r²SCAN+rVV10": 38.0, "PBEsol": 37.2, "LDA": 39.2}], "agreement": {"margin": 0.5, "all methods": {"on_each_member's_sign": {"agree": 3, "disagree": 0}, "on_each_pair's_order": {"agree": 0, "disagree": 0, "too_close_to_tell": 3}}, "PBEsol against r²SCAN+rVV10": {"on_each_member's_sign": {"agree": 3, "disagree": 0}, "on_each_pair's_order": {"agree": 0, "disagree": 0, "too_close_to_tell": 3}, "mean_difference": -0.867, "mean_absolute_difference_as_percent_of_the_mean_size": 2.3, "mean_absolute_difference_in_changes_between_members_as_percent_of_their_mean_size": null}, "LDA against r²SCAN+rVV10": {"on_each_member's_sign": {"agree": 3, "disagree": 0}, "on_each_pair's_order": {"agree": 0, "disagree": 0, "too_close_to_tell": 3}, "mean_difference": 1.17, "mean_absolute_difference_as_percent_of_the_mean_size": 3.1, "mean_absolute_difference_in_changes_between_members_as_percent_of_their_mean_size": null}}}, {"quantity": "the permittivity between fields of ±1 MV/cm normal to the film", "methods_and_checks": ["DFT in VASP at 0 K, in small ordered cells, from structures that the learned potential PET-MAD proposed. Each functional has its own relaxations. For such cells it has no check against measurements."], "members": [{"member": "(001)", "note": "Its own record lists a doubt.", "r²SCAN+rVV10": 26.3, "PBEsol": 27.0, "LDA": 25.6}, {"member": "(110)", "note": "Its own record lists a doubt.", "r²SCAN+rVV10": 27.0, "PBEsol": 28.7, "LDA": 26.7}, {"member": "(111)", "note": "Its own record lists a doubt.", "r²SCAN+rVV10": 25.6, "PBEsol": 25.4, "LDA": 24.4}], "agreement": {"margin": 0.8, "all methods": {"on_each_member's_sign": {"agree": 3, "disagree": 0}, "on_each_pair's_order": {"agree": 1, "disagree": 0, "too_close_to_tell": 2}}, "PBEsol against r²SCAN+rVV10": {"on_each_member's_sign": {"agree": 3, "disagree": 0}, "on_each_pair's_order": {"agree": 1, "disagree": 0, "too_close_to_tell": 2}, "mean_difference": 0.733, "mean_absolute_difference_as_percent_of_the_mean_size": 3.3, "mean_absolute_difference_in_changes_between_members_as_percent_of_their_mean_size": 135.7}, "LDA against r²SCAN+rVV10": {"on_each_member's_sign": {"agree": 3, "disagree": 0}, "on_each_pair's_order": {"agree": 1, "disagree": 0, "too_close_to_tell": 2}, "mean_difference": -0.733, "mean_absolute_difference_as_percent_of_the_mean_size": 2.8, "mean_absolute_difference_in_changes_between_members_as_percent_of_their_mean_size": 64.3}}}, {"quantity": "the gap, in eV", "methods_and_checks": ["DFT in VASP at 0 K, in small ordered cells, from structures that the learned potential PET-MAD proposed. Each functional has its own relaxations, but for the hybrids and any G₀W₀, which are on the r²SCAN+rVV10 structures. Of the checks against measurements that bear on such cells, HSE06 passed 1 and missed none, as the members' records say."], "members": [{"member": "(001)", "note": "Its own record lists a doubt.", "r²SCAN+rVV10": 4.31, "PBEsol": 3.76, "LDA": 3.75, "HSE06": 5.29, "dielectric-dependent hybrid": 5.66}, {"member": "(110)", "note": "Its own record lists a doubt.", "r²SCAN+rVV10": 4.32, "PBEsol": 3.89, "LDA": 3.85, "HSE06": 5.3, "dielectric-dependent hybrid": 5.68}, {"member": "(111)", "note": "Its own record lists a doubt.", "r²SCAN+rVV10": 4.19, "PBEsol": 3.73, "LDA": 3.72, "HSE06": 5.15, "dielectric-dependent hybrid": 5.53}], "agreement": {"margin": 0.02, "all methods": {"on_each_member's_sign": {"agree": 3, "disagree": 0}, "on_each_pair's_order": {"agree": 2, "disagree": 0, "too_close_to_tell": 1}}, "PBEsol against r²SCAN+rVV10": {"on_each_member's_sign": {"agree": 3, "disagree": 0}, "on_each_pair's_order": {"agree": 2, "disagree": 0, "too_close_to_tell": 1}, "mean_difference": -0.48, "mean_absolute_difference_as_percent_of_the_mean_size": 11.2, "mean_absolute_difference_in_changes_between_members_as_percent_of_their_mean_size": 92.3}, "LDA against r²SCAN+rVV10": {"on_each_member's_sign": {"agree": 3, "disagree": 0}, "on_each_pair's_order": {"agree": 2, "disagree": 0, "too_close_to_tell": 1}, "mean_difference": -0.5, "mean_absolute_difference_as_percent_of_the_mean_size": 11.7, "mean_absolute_difference_in_changes_between_members_as_percent_of_their_mean_size": 69.2}, "HSE06 against r²SCAN+rVV10": {"on_each_member's_sign": {"agree": 3, "disagree": 0}, "on_each_pair's_order": {"agree": 2, "disagree": 0, "too_close_to_tell": 1}, "mean_difference": 0.973, "mean_absolute_difference_as_percent_of_the_mean_size": 22.8, "mean_absolute_difference_in_changes_between_members_as_percent_of_their_mean_size": 15.4}, "dielectric-dependent hybrid against r²SCAN+rVV10": {"on_each_member's_sign": {"agree": 3, "disagree": 0}, "on_each_pair's_order": {"agree": 2, "disagree": 0, "too_close_to_tell": 1}, "mean_difference": 1.35, "mean_absolute_difference_as_percent_of_the_mean_size": 31.6, "mean_absolute_difference_in_changes_between_members_as_percent_of_their_mean_size": 15.4}}}]}